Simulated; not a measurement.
{"property": "adsorption energy", "adsorbate": "Br", "adsorbate_name": "bromine atom", "adsorbate_formula": "Br", "surface": "bare RuAl(110)", "series": ["Adsorption of single atoms on bare RuAl(110), changing the element", "Adsorption of Br on bare silicides and aluminides, changing the compound"], "definition": "The energy of the slab with one adsorbate, less those of the relaxed clean slab and the free adsorbate, so that a negative one means binding. It has no zero-point, thermal or spin–orbit term.", "method": "Plane-wave PAW DFT in our DFT code, with a dipole correction and Gaussian smearing of 0.2 eV, extrapolated to none. r²SCAN+rVV10 relaxed the slabs at a cutoff of 570 eV with a shifted 2×2 mesh, and their energies are single points with a Γ-centred 3×3 mesh. rev-vdW-DF2, vdW-DF2 and RPBE each relaxed the lowest structure and its references again, with no search of its own (so a looser form may be lower in it) and with the slab scaled to its own lattice, at 510 eV (570 for vdW-DF2). VASP 6.6.1 repeated the main single points at 600 eV, from two starts of the spins and with a free moment. Its slabs had real-space projectors, and each of their starts began with a rough run in RPBE. The free adsorbate is in a box, at Γ with 0.01 eV of smearing. Our DFT code's cutoffs are the middle of a smooth edge, and its single points have its search for lower electronic states. The slab's runs have no spin, though r²SCAN+rVV10 would lower the clean one's free energy at this smearing by 0.04 eV by making it magnetic, which is probably an artefact.", "slab": "The slab was cut from the bulk crystal, with 4 atomic layers. The lowest 2 are held at the bulk's places. Its cell has 32 Ru and 32 Al, and one adsorbate on one side, which is 1.00 per nm².", "search": "The learned potential PET-MAD with D3 and another learned potential proposed poses from 128 starts and 8 further moves. DFT took a few steps in 6 trials, and went on to relax 3. The search didn't look for reactions with the surface or for sites beneath it, which may lie lower. Starts were put in contact, so a barrier may lie between the gas and a structure here.", "known_errors": "Against 21 measured energies of atoms, CH₃, CO and NO on late transition metals, most at a higher coverage than ours, r²SCAN+rVV10 failed our check. It missed them by 0.55 eV on average (23% of their mean), always binding too strongly, and changes between like cases by 0.14 eV (38%). The other methods' errors in the energies were 20% in rev-vdW-DF2, 8% in vdW-DF2 and 8% in RPBE. For CO and NO alone r²SCAN+rVV10's error was 51%, and it put CO on another site on 4 of 5 metals where it is measured on top. None of those adsorbates had Br. Against the RPA on its own structures, on Cu, Ru, Mo and TiN, r²SCAN+rVV10 bound molecules more strongly by 0.42 eV on average (44%, in 38 cases), and atoms and radicals by 0.45 eV (12%, in 17). rev-vdW-DF2 did so by 21% and 13%. In 70 random cases, two searches that were at least as thorough as this one differed by over 0.05 eV in five (by up to 1.2 eV, or about 50%), and in a sixth only one of them found a minimum with the molecule whole. So a lower structure is missed in a few per cent or more. In 25 cases, 1.3 to 2 times the area moved the energy by 0.02 eV on average (1%), and 0.19 at most. On ten metallic faces two more held layers moved CO's and O's energies by 0.06 eV on average (2%), and by 0.13 at most.", "adsorption_energy_eV": {"r²SCAN+rVV10": -3.54, "rev-vdW-DF2": -3.41, "vdW-DF2": -2.84, "RPBE": -2.87, "r²SCAN+rVV10 in VASP": -3.52}, "the_same_from_half_of_Br2_eV": {"r²SCAN+rVV10": -2.37, "rev-vdW-DF2": -2.17, "vdW-DF2": -1.79, "RPBE": -1.75, "r²SCAN+rVV10 in VASP": -2.37}, "in_r²SCAN+rVV10": {"geometry": {"about": "A bond here is a distance within 0.4 Å of the sum of two covalent radii, or 0.3 Å with H.", "binding": "It is bonded to 2 Ru of the surface.", "bonds_to_the_surface": {"adsorbate Br to surface Ru": {"ang": [2.55, 2.55], "bond_index_ICOBI": [0.33, 0.33]}}, "height_of_its_lowest_Br_over_the_outermost_Al_and_Ru_ang": 2.18, "largest_move_in_the_slab_but_for_H_ang": {"Ru": 0.11}, "shortest_distance_to_its_periodic_images_ang": 10.31}, "parts_of_the_energy_eV": {"straining_the_slab": 0.12, "joining_the_two_in_those_shapes": -3.66}, "rVV10's_term_within_the_whole_eV": -0.19, "bader_charges_e": {"net_on_the_adsorbate's_atoms": -0.44, "at_its_closest_bonds_before_and_after": {"surface Ru": [-1.84, -1.59]}}, "work_function_clean_and_covered_eV": [4.82, 4.89], "d_band_centre_of_the_clean_site_from_the_fermi_level_eV": {"Ru": -0.92}, "moments_muB": {"free_adsorbate": 1.0, "clean_slab": 0.0, "slab_with_the_adsorbate": 0.0, "of_which_on_the_adsorbate_by_hirshfeld": 0.0}, "vibrations": {"about": "Harmonic and unscaled. The slab is fixed but for atoms bonded to the adsorbate (unless 6.5 or more times as heavy as their partner), so some modes are partly the slab's. The zero-point change is with all of it fixed. The adsorbed list has only modes with over 12% of their kinetic energy on the adsorbate. Modes against the surface are rough, and those under 100 cm⁻¹ aren't listed.", "adsorbed_per_cm": [211], "change_of_zero_point_energy_on_adsorption_eV": 0.02}, "other_relaxed_structures": [{"binding": "It is bonded to 2 Al and 2 Ru of the surface.", "closest_bonds": ["adsorbate Br to surface Al, 2.60 Å", "adsorbate Br to surface Al, 2.60 Å"], "energy_from_the_same_zero_eV": -3.32}], "structure": {"about": "In Å, from the slab's nearest atom, with z along the outward normal.", "cell_ang": [[11.907, 0.0, 0.0], [-5.954, 8.42, 0.0], [0.0, 0.0, 23.0]], "adsorbate": ["Br 1.49 0.00 2.07"], "nearest_atoms_of_the_slab": ["Ru 0.00 0.00 0.00", "Ru 2.98 -0.01 0.00", "Al 1.49 2.14 -0.16", "Al 1.49 -2.15 -0.16", "Al 1.49 -0.01 -2.15", "Al 4.46 2.10 -0.11", "Al -1.47 2.11 -0.11", "Al -1.47 -2.11 -0.11", "Al 4.46 -2.12 -0.11", "Ru -2.94 -0.01 -0.12"]}}, "as_the_other_functionals_relaxed_it": {"rev-vdW-DF2": {"lattice_longer_by_percent": 0.5, "bond_from_its_Br_to_Ru_ang": 2.58}, "vdW-DF2": {"lattice_longer_by_percent": 2.7, "bond_from_its_Br_to_Ru_ang": 2.71}, "RPBE": {"lattice_longer_by_percent": 1.5, "bond_from_its_Br_to_Ru_ang": 2.6}}, "orbital_levels_from_the_vacuum_eV": {"about": "An empty level within 1.2 eV of the vacuum is left out.", "r²SCAN+rVV10": {"free_adsorbate": {"highest_filled": -7.73, "lowest_empty": -6.78}}}, "runs_below": "They are those on the slab with its adsorbate, and any that ran out of memory. The references' had like inputs, and are left out with their warnings. The first steps were stopped after six on purpose, which our DFT code can call a failure.", "run_times": ["relaxations with a learned potential, and not DFT (65 atoms): 5 s on one shared H100.", "search for poses with the learned potential PET-MAD-S 1.6.0 and D3 (65 atoms): 386 s on 16 vCPUs (AMD EPYC).", "r²SCAN+rVV10 first steps from several poses in our DFT code, 2 runs (65 atoms): 302 to 413 s each on 8 vCPUs (AMD EPYC, Intel Xeon).", "r²SCAN+rVV10 relaxation in our DFT code, 2 runs (65 atoms): 49 to 127 s each on 8 vCPUs (AMD EPYC, Intel Xeon).", "r²SCAN+rVV10 forces at displaced structures, for vibrations, in our DFT code (65 atoms): 534 s on 8 vCPUs (AMD EPYC).", "r²SCAN+rVV10 single point in our DFT code, 2 runs (65 atoms): 160 to 590 s each on 8 vCPUs (AMD EPYC, Intel Xeon).", "rev-vdW-DF2 relaxation in our DFT code (65 atoms): 123 s on 8 vCPUs (Intel Xeon).", "rev-vdW-DF2 single point in our DFT code (65 atoms): 47 s on 8 vCPUs (AMD EPYC).", "vdW-DF2 relaxation in our DFT code (65 atoms): 212 s on 8 vCPUs (Intel Xeon).", "vdW-DF2 single point in our DFT code (65 atoms): 45 s on 8 vCPUs (AMD EPYC).", "RPBE relaxation in our DFT code (65 atoms): 47 s on 8 vCPUs (Intel Xeon).", "RPBE single point in our DFT code (65 atoms): 44 s on 8 vCPUs (AMD EPYC)."]}